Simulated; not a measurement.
{"formula": "Ni2CrO2(BO3)", "space_group": "Pbam", "property": "infrared spectrum", "method": {"name": "r²SCAN+U (U = 2.4 eV on Ni and 1 eV on Cr), from the harmonic vibrations at Γ and the Born charges, with those charges from Berry phases, and with the electronic permittivity in HSE06", "program": "dft", "known_error": "In our tests of r²SCAN on 200 measured infrared and Raman lines of 41 crystals, half of the frequencies were within 1.6% and nine in ten within 7%, soft ones worst, but no intensity was compared with a measurement; none of those tests was on a magnet."}, "notes": ["In our tests HSE06's electronic permittivity was 5% below the measured one in MnO, and 7 to 25% below PBEsol+U's in four oxides.", "By symmetry, the optical modes are 16Ag + 16B1g + 8B2g + 8B3g, seen in Raman spectra alone; 9B1u + 19B2u + 19B3u, seen in infrared spectra alone; and 10Au, seen in neither.", "Only a few kinds of bond are examined in naming a mode's motion, so it may also stretch others.", "The lines are at their harmonic, transverse frequencies. Stability away from Γ wasn't calculated. Intensities are areas, averaged over directions and for a mole of the formula as it's written. A relative one has the largest as 100, and is null where symmetry forbids the line. Brackets give the direction of the field that is absorbed. Only the main shares of the kinetic energy are given.", "The remaining notes are on the crystal's structure and ground state.", "In our tests on oxides, the gap in r²SCAN with a U missed measured ones by 0.5 eV on average, and was about as often too wide as too narrow.", "r²SCAN+U can choose the wrong magnetic order, or give one to a crystal that really has none."], "structure": {"cell": {"a": 9.227, "b": 12.109, "c": 2.991}, "sites": [["Ni", "2a", 0, 0, 0], ["Ni", "2d", 0, 0.5, 0.5], ["Ni", "4g", -0.0004, 0.2811, 0], ["Cr", "4h", 0.2408, 0.1138, 0.5], ["B", "4h", 0.2294, 0.8608, 0.5], ["O", "4g", 0.1099, 0.1431, 0], ["O", "4g", 0.1192, 0.577, 0], ["O", "4h", 0.1222, 0.3593, 0.5], ["O", "4h", 0.1525, 0.9591, 0.5], ["O", "4h", 0.1548, 0.762, 0.5]], "relaxed_in": "r²SCAN+U (U = 2.4 eV on Ni and 1 eV on Cr)", "starting_structure": "a calculated one from the Materials Project"}, "values": {"infrared_active_lines": 47, "strongest_line_cm-1": 1226, "its_intensity_km_per_mol": 1535, "total_intensity_km_per_mol": 6698, "highest_polar_longitudinal_frequency_cm-1": 1357, "lines": [{"frequency_cm-1": 75, "symmetry": "Au", "relative_intensity": null, "raman_active": false, "kinetic_energy": "Ni 48%, O 28%, Cr 23%"}, {"frequency_cm-1": 98, "symmetry": "B2g", "relative_intensity": null, "raman_active": true, "kinetic_energy": "Ni 48%, O 30%, Cr 20%"}, {"frequency_cm-1": 122, "symmetry": "Au", "relative_intensity": null, "raman_active": false, "kinetic_energy": "Ni 74%, O 24%"}, {"frequency_cm-1": 126, "symmetry": "B2u (∥ b)", "relative_intensity": 0, "raman_active": false, "kinetic_energy": "Ni 49%, Cr 25%, O 24%"}, {"frequency_cm-1": 129, "symmetry": "B3g", "relative_intensity": null, "raman_active": true, "kinetic_energy": "Ni 65%, O 26%"}, {"frequency_cm-1": 135, "symmetry": "Ag", "relative_intensity": null, "raman_active": true, "kinetic_energy": "Ni 58%, O 24%"}, {"frequency_cm-1": 138, "symmetry": "B1u (∥ c)", "relative_intensity": 0, "raman_active": false, "kinetic_energy": "Ni 79%, O 19%"}, {"frequency_cm-1": 151, "symmetry": "B3u (∥ a)", "relative_intensity": 0, "raman_active": false, "kinetic_energy": "Ni 83%, O 15%"}, {"frequency_cm-1": 159, "symmetry": "B3g", "relative_intensity": null, "raman_active": true, "kinetic_energy": "Cr 53%, O 30%"}, {"frequency_cm-1": 170, "symmetry": "B2u (∥ b)", "relative_intensity": 0, "raman_active": false, "kinetic_energy": "Ni 73%, Cr 16%"}, {"frequency_cm-1": 178, "symmetry": "Au", "relative_intensity": null, "raman_active": false, "kinetic_energy": "Ni 88%"}, {"frequency_cm-1": 181, "symmetry": "Ag", "relative_intensity": null, "raman_active": true, "kinetic_energy": "Cr 56%, O 35%"}, {"frequency_cm-1": 181, "symmetry": "B2g", "relative_intensity": null, "raman_active": true, "kinetic_energy": "Cr 48%, Ni 27%, O 23%"}, {"frequency_cm-1": 182, "symmetry": "B1u (∥ c)", "relative_intensity": 0, "raman_active": false, "kinetic_energy": "Ni 92%"}, {"frequency_cm-1": 182, "symmetry": "B2u (∥ b)", "relative_intensity": 0, "raman_active": false, "kinetic_energy": "Ni 74%, O 17%"}, {"frequency_cm-1": 186, "symmetry": "B3u (∥ a)", "relative_intensity": 0, "raman_active": false, "kinetic_energy": "Ni 75%"}, {"frequency_cm-1": 187, "symmetry": "Ag", "relative_intensity": null, "raman_active": true, "kinetic_energy": "Ni 65%, O 19%"}, {"frequency_cm-1": 193, "symmetry": "B1g", "relative_intensity": null, "raman_active": true, "kinetic_energy": "Ni 72%, Cr 19%"}, {"frequency_cm-1": 205, "symmetry": "Au", "relative_intensity": null, "raman_active": false, "kinetic_energy": "Ni 40%, Cr 38%, O 20%"}, {"frequency_cm-1": 206, "symmetry": "B3u (∥ a)", "relative_intensity": 0, "raman_active": false, "kinetic_energy": "Ni 81%"}, {"frequency_cm-1": 209, "symmetry": "B1u (∥ c)", "relative_intensity": 0, "raman_active": false, "kinetic_energy": "Cr 43%, Ni 40%, O 16%"}, {"frequency_cm-1": 210, "symmetry": "B1g", "relative_intensity": null, "raman_active": true, "kinetic_energy": "Ni 65%, O 21%"}, {"frequency_cm-1": 215, "symmetry": "B3u (∥ a)", "relative_intensity": 0, "raman_active": false, "kinetic_energy": "Ni 66%, O 17%, Cr 17%"}, {"frequency_cm-1": 240, "symmetry": "B3u (∥ a)", "relative_intensity": 0, "raman_active": false, "kinetic_energy": "Ni 75%"}, {"frequency_cm-1": 252, "symmetry": "B2u (∥ b)", "relative_intensity": 0, "raman_active": false, "kinetic_energy": "Ni 91%"}, {"frequency_cm-1": 258, "symmetry": "B2g", "relative_intensity": null, "raman_active": true, "kinetic_energy": "O 84%", "motion": "stretches Ni–O"}, {"frequency_cm-1": 263, "symmetry": "Au", "relative_intensity": null, "raman_active": false, "kinetic_energy": "O 64%, B 18%", "motion": "shifts BO₃ groups"}, {"frequency_cm-1": 264, "symmetry": "B1g", "relative_intensity": null, "raman_active": true, "kinetic_energy": "Cr 70%, O 29%"}, {"frequency_cm-1": 267, "symmetry": "B3g", "relative_intensity": null, "raman_active": true, "kinetic_energy": "O 74%, B 18%", "motion": "shifts BO₃ groups"}, {"frequency_cm-1": 272, "symmetry": "B2u (∥ b)", "relative_intensity": 1, "raman_active": false, "kinetic_energy": "Ni 57%, Cr 25%"}, {"frequency_cm-1": 289, "symmetry": "B1u (∥ c)", "relative_intensity": 3, "raman_active": false, "kinetic_energy": "O 84%", "motion": "turns BO₃ groups"}, {"frequency_cm-1": 289, "symmetry": "B2g", "relative_intensity": null, "raman_active": true, "kinetic_energy": "O 76%, Ni 16%", "motion": "stretches Ni–O"}, {"frequency_cm-1": 294, "symmetry": "B3g", "relative_intensity": null, "raman_active": true, "kinetic_energy": "O 93%", "motion": "turns BO₃ groups"}, {"frequency_cm-1": 300, "symmetry": "B2u (∥ b)", "relative_intensity": 0, "raman_active": false, "kinetic_energy": "Ni 92%"}, {"frequency_cm-1": 301, "symmetry": "B1u (∥ c)", "relative_intensity": 13, "raman_active": false, "kinetic_energy": "O 65%, Ni 19%", "motion": "stretches Ni–O"}, {"frequency_cm-1": 308, "symmetry": "B1g", "relative_intensity": null, "raman_active": true, "kinetic_energy": "O 41%, Cr 34%, Ni 19%"}, {"frequency_cm-1": 309, "symmetry": "B3u (∥ a)", "relative_intensity": 0, "raman_active": false, "kinetic_energy": "Cr 50%, Ni 40%"}, {"frequency_cm-1": 309, "symmetry": "Au", "relative_intensity": null, "raman_active": false, "kinetic_energy": "O 79%, Ni 21%", "motion": "turns BO₃ groups"}, {"frequency_cm-1": 311, "symmetry": "Ag", "relative_intensity": null, "raman_active": true, "kinetic_energy": "Ni 38%, Cr 36%, O 26%"}, {"frequency_cm-1": 313, "symmetry": "B3g", "relative_intensity": null, "raman_active": true, "kinetic_energy": "O 79%, Ni 20%", "motion": "turns BO₃ groups"}, {"frequency_cm-1": 323, "symmetry": "B1u (∥ c)", "relative_intensity": 1, "raman_active": false, "kinetic_energy": "O 80%, Ni 17%", "motion": "turns BO₃ groups"}, {"frequency_cm-1": 325, "symmetry": "B2g", "relative_intensity": null, "raman_active": true, "kinetic_energy": "O 88%", "motion": "turns BO₃ groups"}, {"frequency_cm-1": 326, "symmetry": "B1g", "relative_intensity": null, "raman_active": true, "kinetic_energy": "O 47%, Cr 23%, Ni 20%"}, {"frequency_cm-1": 327, "symmetry": "Ag", "relative_intensity": null, "raman_active": true, "kinetic_energy": "O 66%, Ni 18%", "motion": "shifts BO₃ groups"}, {"frequency_cm-1": 328, "symmetry": "B2u (∥ b)", "relative_intensity": 0, "raman_active": false, "kinetic_energy": "O 48%, Ni 26%, Cr 19%", "motion": "stretches Ni–O"}, {"frequency_cm-1": 331, "symmetry": "B2u (∥ b)", "relative_intensity": 0, "raman_active": false, "kinetic_energy": "Ni 45%, O 34%, Cr 18%", "motion": "stretches Ni–O"}, {"frequency_cm-1": 340, "symmetry": "B3u (∥ a)", "relative_intensity": 21, "raman_active": false, "kinetic_energy": "O 63%, Ni 25%", "motion": "shifts BO₃ groups"}, {"frequency_cm-1": 341, "symmetry": "Au", "relative_intensity": null, "raman_active": false, "kinetic_energy": "O 81%", "motion": "turns BO₃ groups"}, {"frequency_cm-1": 360, "symmetry": "B3u (∥ a)", "relative_intensity": 7, "raman_active": false, "kinetic_energy": "Ni 41%, O 36%, Cr 20%", "motion": "stretches Ni–O"}, {"frequency_cm-1": 362, "symmetry": "B1g", "relative_intensity": null, "raman_active": true, "kinetic_energy": "O 83%", "motion": "stretches Ni–O"}, {"frequency_cm-1": 369, "symmetry": "Ag", "relative_intensity": null, "raman_active": true, "kinetic_energy": "O 80%, Cr 16%", "motion": "stretches Ni–O"}, {"frequency_cm-1": 376, "symmetry": "B2u (∥ b)", "relative_intensity": 6, "raman_active": false, "kinetic_energy": "O 79%, Ni 17%", "motion": "turns BO₃ groups"}, {"frequency_cm-1": 382, "symmetry": "B3u (∥ a)", "relative_intensity": 0, "raman_active": false, "kinetic_energy": "O 47%, Ni 32%", "motion": "stretches Ni–O"}, {"frequency_cm-1": 409, "symmetry": "B1g", "relative_intensity": null, "raman_active": true, "kinetic_energy": "O 91%", "motion": "stretches Cr–O"}, {"frequency_cm-1": 414, "symmetry": "B3u (∥ a)", "relative_intensity": 0, "raman_active": false, "kinetic_energy": "O 93%", "motion": "turns BO₃ groups"}, {"frequency_cm-1": 418, "symmetry": "Ag", "relative_intensity": null, "raman_active": true, "kinetic_energy": "O 74%, Cr 22%", "motion": "stretches Cr–O"}, {"frequency_cm-1": 428, "symmetry": "B2u (∥ b)", "relative_intensity": 19, "raman_active": false, "kinetic_energy": "O 64%, Cr 29%", "motion": "stretches Cr–O"}, {"frequency_cm-1": 431, "symmetry": "B1g", "relative_intensity": null, "raman_active": true, "kinetic_energy": "O 93%", "motion": "stretches Ni–O"}, {"frequency_cm-1": 447, "symmetry": "Ag", "relative_intensity": null, "raman_active": true, "kinetic_energy": "O 83%", "motion": "stretches Ni–O"}, {"frequency_cm-1": 458, "symmetry": "B3g", "relative_intensity": null, "raman_active": true, "kinetic_energy": "O 88%", "motion": "stretches Cr–O and Ni–O"}, {"frequency_cm-1": 459, "symmetry": "B2g", "relative_intensity": null, "raman_active": true, "kinetic_energy": "O 95%", "motion": "stretches Cr–O and Ni–O"}, {"frequency_cm-1": 459, "symmetry": "B2u (∥ b)", "relative_intensity": 10, "raman_active": false, "kinetic_energy": "O 85%", "motion": "stretches Ni–O"}, {"frequency_cm-1": 470, "symmetry": "B3u (∥ a)", "relative_intensity": 0, "raman_active": false, "kinetic_energy": "O 79%, Ni 19%", "motion": "stretches Ni–O"}, {"frequency_cm-1": 479, "symmetry": "Au", "relative_intensity": null, "raman_active": false, "kinetic_energy": "O 84%", "motion": "stretches Cr–O and Ni–O"}, {"frequency_cm-1": 482, "symmetry": "B1u (∥ c)", "relative_intensity": 35, "raman_active": false, "kinetic_energy": "O 91%", "motion": "stretches Ni–O and Cr–O"}, {"frequency_cm-1": 501, "symmetry": "B2g", "relative_intensity": null, "raman_active": true, "kinetic_energy": "O 82%, Cr 18%", "motion": "stretches Cr–O"}, {"frequency_cm-1": 503, "symmetry": "B3g", "relative_intensity": null, "raman_active": true, "kinetic_energy": "O 86%", "motion": "stretches Cr–O"}, {"frequency_cm-1": 508, "symmetry": "B1u (∥ c)", "relative_intensity": 35, "raman_active": false, "kinetic_energy": "O 83%, Cr 16%", "motion": "stretches Cr–O"}, {"frequency_cm-1": 510, "symmetry": "B2u (∥ b)", "relative_intensity": 12, "raman_active": false, "kinetic_energy": "O 74%, Cr 20%", "motion": "stretches Ni–O"}, {"frequency_cm-1": 510, "symmetry": "Au", "relative_intensity": null, "raman_active": false, "kinetic_energy": "O 89%", "motion": "stretches Cr–O"}, {"frequency_cm-1": 512, "symmetry": "B3u (∥ a)", "relative_intensity": 37, "raman_active": false, "kinetic_energy": "O 73%, Cr 25%", "motion": "stretches Cr–O and Ni–O"}, {"frequency_cm-1": 527, "symmetry": "Ag", "relative_intensity": null, "raman_active": true, "kinetic_energy": "O 83%", "motion": "stretches Ni–O"}, {"frequency_cm-1": 544, "symmetry": "B1g", "relative_intensity": null, "raman_active": true, "kinetic_energy": "O 75%, Cr 16%", "motion": "stretches Ni–O"}, {"frequency_cm-1": 554, "symmetry": "B2u (∥ b)", "relative_intensity": 11, "raman_active": false, "kinetic_energy": "O 85%", "motion": "stretches Ni–O"}, {"frequency_cm-1": 555, "symmetry": "B3u (∥ a)", "relative_intensity": 1, "raman_active": false, "kinetic_energy": "O 83%", "motion": "stretches Ni–O"}, {"frequency_cm-1": 575, "symmetry": "Ag", "relative_intensity": null, "raman_active": true, "kinetic_energy": "O 87%", "motion": "stretches Cr–O and Ni–O"}, {"frequency_cm-1": 600, "symmetry": "B1g", "relative_intensity": null, "raman_active": true, "kinetic_energy": "O 91%", "motion": "stretches Cr–O and Ni–O"}, {"frequency_cm-1": 619, "symmetry": "Ag", "relative_intensity": null, "raman_active": true, "kinetic_energy": "O 93%", "motion": "stretches Ni–O and Cr–O"}, {"frequency_cm-1": 630, "symmetry": "B2u (∥ b)", "relative_intensity": 2, "raman_active": false, "kinetic_energy": "O 92%", "motion": "bends BO₃ groups"}, {"frequency_cm-1": 635, "symmetry": "B3u (∥ a)", "relative_intensity": 2, "raman_active": false, "kinetic_energy": "O 93%", "motion": "bends BO₃ groups"}, {"frequency_cm-1": 644, "symmetry": "B1g", "relative_intensity": null, "raman_active": true, "kinetic_energy": "O 85%", "motion": "stretches Ni–O and Cr–O"}, {"frequency_cm-1": 646, "symmetry": "B1g", "relative_intensity": null, "raman_active": true, "kinetic_energy": "O 92%", "motion": "bends BO₃ groups"}, {"frequency_cm-1": 653, "symmetry": "Ag", "relative_intensity": null, "raman_active": true, "kinetic_energy": "O 86%", "motion": "bends BO₃ groups"}, {"frequency_cm-1": 654, "symmetry": "B3u (∥ a)", "relative_intensity": 5, "raman_active": false, "kinetic_energy": "O 91%", "motion": "stretches Ni–O"}, {"frequency_cm-1": 670, "symmetry": "B2u (∥ b)", "relative_intensity": 2, "raman_active": false, "kinetic_energy": "O 87%", "motion": "stretches Ni–O"}, {"frequency_cm-1": 674, "symmetry": "B3u (∥ a)", "relative_intensity": 0, "raman_active": false, "kinetic_energy": "O 90%", "motion": "bends BO₃ groups"}, {"frequency_cm-1": 675, "symmetry": "Ag", "relative_intensity": null, "raman_active": true, "kinetic_energy": "O 93%", "motion": "bends BO₃ groups"}, {"frequency_cm-1": 679, "symmetry": "B2u (∥ b)", "relative_intensity": 0, "raman_active": false, "kinetic_energy": "O 90%", "motion": "bends BO₃ groups"}, {"frequency_cm-1": 682, "symmetry": "B1g", "relative_intensity": null, "raman_active": true, "kinetic_energy": "O 91%", "motion": "bends BO₃ groups"}, {"frequency_cm-1": 689, "symmetry": "B3g", "relative_intensity": null, "raman_active": true, "kinetic_energy": "B 77%, O 23%", "motion": "bends BO₃ groups"}, {"frequency_cm-1": 689, "symmetry": "Au", "relative_intensity": null, "raman_active": false, "kinetic_energy": "B 76%, O 23%", "motion": "bends BO₃ groups"}, {"frequency_cm-1": 689, "symmetry": "B2g", "relative_intensity": null, "raman_active": true, "kinetic_energy": "B 76%, O 24%", "motion": "bends BO₃ groups"}, {"frequency_cm-1": 690, "symmetry": "B1u (∥ c)", "relative_intensity": 13, "raman_active": false, "kinetic_energy": "B 76%, O 24%", "motion": "bends BO₃ groups"}, {"frequency_cm-1": 955, "symmetry": "B2u (∥ b)", "relative_intensity": 0, "raman_active": false, "kinetic_energy": "O 99%", "motion": "stretches B–O symmetrically"}, {"frequency_cm-1": 957, "symmetry": "Ag", "relative_intensity": null, "raman_active": true, "kinetic_energy": "O 100%", "motion": "stretches B–O symmetrically"}, {"frequency_cm-1": 957, "symmetry": "B1g", "relative_intensity": null, "raman_active": true, "kinetic_energy": "O 99%", "motion": "stretches B–O symmetrically"}, {"frequency_cm-1": 962, "symmetry": "B3u (∥ a)", "relative_intensity": 0, "raman_active": false, "kinetic_energy": "O 99%", "motion": "stretches B–O symmetrically"}, {"frequency_cm-1": 1226, "symmetry": "B2u (∥ b)", "relative_intensity": 100, "raman_active": false, "kinetic_energy": "B 76%, O 24%", "motion": "stretches B–O antisymmetrically"}, {"frequency_cm-1": 1247, "symmetry": "Ag", "relative_intensity": null, "raman_active": true, "kinetic_energy": "B 75%, O 25%", "motion": "stretches B–O antisymmetrically"}, {"frequency_cm-1": 1262, "symmetry": "B3u (∥ a)", "relative_intensity": 68, "raman_active": false, "kinetic_energy": "B 75%, O 25%", "motion": "stretches B–O antisymmetrically"}, {"frequency_cm-1": 1298, "symmetry": "B3u (∥ a)", "relative_intensity": 22, "raman_active": false, "kinetic_energy": "B 73%, O 27%", "motion": "stretches B–O antisymmetrically"}, {"frequency_cm-1": 1302, "symmetry": "Ag", "relative_intensity": null, "raman_active": true, "kinetic_energy": "B 73%, O 26%", "motion": "stretches B–O antisymmetrically"}, {"frequency_cm-1": 1313, "symmetry": "B1g", "relative_intensity": null, "raman_active": true, "kinetic_energy": "B 73%, O 27%", "motion": "stretches B–O antisymmetrically"}, {"frequency_cm-1": 1320, "symmetry": "B2u (∥ b)", "relative_intensity": 8, "raman_active": false, "kinetic_energy": "B 72%, O 27%", "motion": "stretches B–O antisymmetrically"}, {"frequency_cm-1": 1349, "symmetry": "B1g", "relative_intensity": null, "raman_active": true, "kinetic_energy": "B 71%, O 29%", "motion": "stretches B–O antisymmetrically"}]}, "ground_state": {"method": "r²SCAN+U", "program": "dft", "energy_above_hull_meV_per_atom": 0, "magnetic_order": "antiferromagnetic"}, "notes_on_the_results": {"notes": ["The Born charges, as means over directions and each element's atoms, are 2.10 for Ni, 3.20 for Cr, 2.35 for B and −1.95 for O. A line's dipole needn't follow from the mean Born charges, since their principal values run from 1.71 to 2.57 for Ni, from 2.50 to 4.03 for Cr, from 0.72 to 3.34 for B and from −2.85 to −1.24 for O."]}, "run_times": {"this_property": ["r²SCAN+U finite-difference Γ-point phonons with their ground state (36 atoms, 28 k-points, spin-polarised): 22 min on 16 vCPUs (Intel Xeon).", "r²SCAN+U single point with Berry-phase polarisation, 37 runs (36 atoms, 48 k-points, spin-polarised): 19 to 99 s each on 16 vCPUs, summing to 26 min.", "HSE06 single point (36 atoms, 8 k-points, spin-polarised): 30 s on 16 vCPUs (AMD EPYC).", "HSE06 DFPT permittivity and Born charges with their ground state (36 atoms, 8 k-points, further k-points of its own for the field's response, spin-polarised): 14 min on 16 vCPUs (AMD EPYC).", "Together these used 17 vCPU-hours."]}}